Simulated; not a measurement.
{"formula": "Co2MnSi", "space_group": "Fm-3m", "property": "relaxed structure and ground state", "method": {"name": "optB88-vdW", "program": "VASP 6.6.1", "in_general": "The crystal is relaxed with density functional theory in VASP, a plane-wave PAW code, using optB88-vdW, a nonlocal van der Waals functional, with spin. DFT starts from a learned potential's guess (PET-MAD or PET-OMat) where that lies near the starting structure, and from the starting structure too where the guess goes far. A few collinear magnetic orders are tried wherever a moment survives, and the relaxation keeps the starting symmetry unless such an order lowers it. All this is at 0 K, for perfectly ordered crystals, without zero-point energy, spin–orbit coupling or a Hubbard U. VASP gives the energies, forces and stresses, and our own optimiser moves the atoms and the cell, with the stress corrected for the finite cutoff.", "caveats": ["This functional's exchange is a GGA's, which makes a magnetic insulator's gap far too narrow, or closes it. In our test rev-vdW-DF2 gave NiCl₂ 1.0 eV, where HSE06 gave 4.2."]}, "notes": ["This functional's exchange is a GGA's, which makes a magnetic insulator's gap far too narrow, or closes it. In our test rev-vdW-DF2 gave NiCl₂ 1.0 eV, where HSE06 gave 4.2."], "structure": {"cell": {"a": 5.627}, "sites": [["Co", "8c", 0.25, 0.25, 0.25], ["Mn", "4a", 0, 0, 0], ["Si", "4b", 0.5, 0.5, 0.5]], "relaxed_in": "optB88-vdW", "starting_structure": "a calculated one from the Materials Project", "before_relaxation": {"space_group": "Fm-3m", "cell": {"a": 5.585}, "sites": [["Co", "8c", 0.25, 0.25, 0.25], ["Mn", "4a", 0, 0, 0], ["Si", "4b", 0.5, 0.5, 0.5]]}}, "values": {"volume_Å3_per_atom": 11.14, "density_g_per_cm3": 7.49, "formation_energy_eV_per_atom": -0.376, "band_gap_eV": 0.0, "magnetic_order": "ferromagnetic", "net_spin_moment_μB_per_formula_unit": 5.0, "largest_atomic_spin_moment_μB": 2.91}, "notes_on_the_results": {"notes": ["Relaxed Co₂MnSi: space group Fm-3m, 4 atoms in the primitive cell, 11.14 Å³ per atom, 7.49 g/cm³", "Neighbours: Co has 4 Mn at 2.44 Å, 4 Si at 2.44 Å and 6 Co at 2.81 Å. Mn has 8 Co at 2.44 Å and 6 Si at 2.81 Å. Si has 8 Co at 2.44 Å and 6 Mn at 2.81 Å. The shortest Mn–Mn distance is 3.98 Å and Si–Si 3.98 Å.", "Formation energy: −0.376 eV per atom, from ferromagnetic hcp Co (space group P6_3/mmc), antiferromagnetic γ-Mn (space group I4/mmm, not its usual form) and Si (space group Fd-3m).", "Magnetism: ferromagnetic, with a net moment of 5.00 μB per formula unit (μ₀M = 1.308 T). The moments within atomic spheres, whose radii are about 0.4 of each atom's shortest bond and so grow with it, are Co 1.06, Mn 2.91, Si −0.04 μB.", "This is the lowest state found from nine collinear starts. On the structure relaxed from parallel spins, rougher runs with fewer k-points give the states these energies in meV per Co or Mn atom, by the share of pairs that are opposed: parallel, 0; 1/4 of Co–Mn at 2.44 Å, 1/3 of Co–Co at 2.81 Å and half of Mn–Mn at 3.98 Å (0.8 μB on Co), +110; 1/4 of Co–Mn at 2.44 Å, half of Co–Co at 2.81 Å and half of Mn–Mn at 3.98 Å (0.7 μB on Co), +133. With each relaxed and with the full k-points, the best other state of this shape lies 133 meV per Co or Mn atom higher. One opposed order ends in a cell of another shape, which differs from this one by a strain of up to 14%, and lies 92 meV per Co or Mn atom above this state. That isn't a coupling of the spins, and isn't counted as one. An order that turns over less often, as with two layers up and two down, or unevenly, as with one spin in four, lies closer to parallel spins, at +110 meV per Co or Mn atom in the rougher runs, but isn't counted as the best other state. The list leaves out further states, from +140 up.", "Band gap (optB88-vdW): none, so it is a metal. Its electrons could fill whole bands, but these overlap the next by at least 1.61 eV. The density of states at the Fermi level, averaged over about 0.1 eV, is 0.29 per eV per atom. Its spin polarisation is 100%, in favour of the majority spin. It is a half-metal: the minority spin has a gap of 0.78 eV, with the Fermi level 0.34 eV above the gap's lower edge."]}, "run_times": {"this_calculation": ["VASP, optB88-vdW single point, 12 runs: from 20 s (4 atoms, 8×8×8 k-mesh, light settings) to 4.0 min (8 atoms, 500 k-points, spin-polarised) on 16 vCPUs, summing to 22 min.", "VASP, optB88-vdW single point (16 atoms, 128 k-points, spin-polarised, light settings): 4.9 min on 32 vCPUs (AMD EPYC).", "The learned potential PET-OMat, finite-difference Hessian to precondition DFT's relaxation, 7 runs: from 9 s (4 atoms) to 11 s (8 atoms) on 4 vCPUs (AMD EPYC), summing to 67 s.", "VASP, optB88-vdW relaxation, 7 runs (spin-polarised): from 94 s (4 atoms, 432 k-points, 3 steps) to 8.8 min (8 atoms, 216 k-points, 9 steps) on 16 vCPUs, summing to 36 min.", "VASP, optB88-vdW single point with band energies (4 atoms, 14×14×14 k-mesh, bands at 107 k-points, spin-polarised): 91 s on 16 vCPUs (AMD EPYC).", "Together these used 19 vCPU-hours."]}}